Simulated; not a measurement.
{"formula": "BaPd2Sb2", "space_group": "I4/mmm", "property": "Bader charges", "method": {"name": "r²SCAN+rVV10, with Bader's analysis of the density", "program": "our DFT code", "known_error": "In our tests on over 100 crystals, our DFT code's and VASP's mean charges of an element differed by 0.01 e in the median, and by about 0.3 e at most, in perchlorates, where our DFT code's match a calculation with all the electrons."}, "notes": ["A Bader charge is not an oxidation state: in a salt it's usually smaller, and in an alloy it also counts how the atoms share the space.", "Our own script averages the atoms' charges, and gives any maximum of the density on a bond between two like atoms of a non-metal or metalloid to those atoms.", "Electrons between the atoms, as in an electride, count as an atom's unless the density has a maximum there.", "The values leave out spin–orbit coupling."], "caution": "The crystal's structure or ground state is in some doubt; see the notes after the results.", "structure": {"cell": {"a": 4.715, "c": 11.056}, "sites": [["Ba", "2a", 0, 0, 0], ["Pd", "4d", 0, 0.5, 0.25], ["Sb", "4e", 0, 0, 0.3653]], "relaxed_in": "r²SCAN+rVV10", "starting_structure": "a calculated one from the Materials Project"}, "values": {"mean_charges_e": {"Ba": 1.29, "Pd": -0.52, "Sb": -0.12}, "mean_basin_volumes_Å3": {"Ba": 26.3, "Pd": 21.7, "Sb": 26.6}}, "ground_state": {"method": "r²SCAN+rVV10", "program": "our DFT code", "energy_above_hull_meV_per_atom": 12, "magnetic_order": "none"}, "notes_on_the_results": {"notes": ["The remaining notes are on the crystal's structure and ground state.", "The crystal lies 12 meV per atom above another structure of this formula, one from the Materials Project in space group P4/nmm."]}, "run_times": {"this_property": ["Our DFT code, r²SCAN+rVV10 single point with Bader charges (5 atoms, 864 k-points): 15 s on 4 vCPUs (AMD EPYC)."]}}